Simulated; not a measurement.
{"formula": "V3TeI4Cl3", "space_group": "Cm", "property": "relaxed structure and formation energy", "method": {"name": "r²SCAN+U+rVV10 (U = 1 eV on V)", "program": "dft", "known_error": "On oxides and halides with a U in our tests, it missed measured formation enthalpies by 0.03 eV per atom and volumes by 2% on average. Its competing phases and elements may have used any of our builds. Put on one zero, their energies agreed within 0.13 meV per atom in nine of ten, but about one magnetic run in fifty ended in another state."}, "notes": ["A learned potential took the relaxation's first steps, and DFT finished it. No distortion of lower symmetry was looked for, except any that an order of spins or orbitals brings, so the crystal may be unstable against one.", "The values with spin–orbit coupling rest on a further run, with no atom moved and the spins started along c. All the others leave it out.", "The hull is built from a list of measured and predicted phases of these elements, in the same method. Most of those were relaxed by a learned potential and then loosely by DFT, which in a few left the potential's cell as it was.", "The energies of the metals with a U, and of O₂, F₂ and Cl₂, each have a shift that is fitted to measured formation enthalpies.", "A label such as V1 counts that element's sites, in the structure's order.", "Our list of phases has no other structure of this formula, so none was compared.", "Its two gaps alone don't show whether spin–orbit coupling has inverted the bands.", "In our tests on five chlorides and bromides, the gap in r²SCAN with a U was up to 1.5 eV too narrow.", "With spin–orbit coupling a gap in r²SCAN+U+rVV10 is usually too narrow, unless the bands are inverted, so it needn't be nearer the real one than the gap without.", "r²SCAN+U+rVV10 can choose the wrong magnetic order, or give one to a crystal that really has none.", "With a U, an order of the d orbitals can distort a crystal far more than it really does."], "caution": "Some of these results are doubtful; see the notes after them.", "values": {"formation_energy_eV_per_atom": -0.837, "energy_above_hull_meV_per_atom": 160, "band_gap_eV": 0.37, "gap_is_direct": false, "least_direct_gap_eV": 0.45, "density_g_per_cm3": 4.6, "volume_Å3_per_atom": 29.38, "magnetic_order": "ferromagnetic", "kind_of_order_is_decided_in_this_method": true, "net_moment_μB_per_formula_unit": 6.0, "formation_energy_with_spin_orbit_eV_per_atom": -0.83, "band_gap_with_spin_orbit_eV": 0.16, "dimensions_of_bonding": 2, "is_polar": true, "nearest_neighbours_Å": {"V–Cl": 2.39, "V–Te": 2.68, "V–I": 2.73}, "neighbours": {"V1 and V2": "2 Cl at 2.39 to 2.41 Å (91 to 92° apart), 3 I at 2.73 to 2.89 Å and 1 Te at 2.68 to 2.81 Å", "Te": "3 V (2 at 2.68 and 1 at 2.81 Å)", "I1 and I3": "2 V at 2.73 to 2.83 Å (98° apart)", "I2": "3 V (1 at 2.84 and 2 at 2.89 Å)", "Cl1 and Cl2": "2 V at 2.39 to 2.41 Å (89 to 92° apart)"}, "shortest_distances_of_other_pairs_Å": {"V–V": 3.37}, "lowest_mixture_of_other_formulas": [{"formula": "VCl2", "space_group": "P-3m1", "share_of_atoms": 0.409, "formation_energy_eV_per_atom": -1.623, "structure_is_from": "the Materials Project"}, {"formula": "VI2", "space_group": "P-3m1", "share_of_atoms": 0.409, "formation_energy_eV_per_atom": -0.774, "structure_is_from": "the Materials Project"}, {"formula": "TeI", "space_group": "C2/m", "share_of_atoms": 0.182, "formation_energy_eV_per_atom": -0.09, "structure_is_from": "the Materials Project"}], "energy_above_that_mixture_meV_per_atom": 160}, "structure": {"cell": {"a": 13.239, "b": 7.594, "c": 6.43, "beta": 91.08}, "sites": [["V", "2a", 0, 0, 0], ["V", "4b", 0.2272, 0.2217, 0.9991], ["Te", "2a", 0.1557, 0, 0.708], ["I", "2a", 0.6515, 0, 0.7543], ["I", "2a", 0.8218, 0, 0.24], ["I", "4b", 0.4053, 0.2478, 0.7646], ["Cl", "2a", 0.3059, 0, 0.2166], ["Cl", "4b", 0.0782, 0.2244, 0.2079]], "relaxed_in": "r²SCAN+U+rVV10 (U = 1 eV on V)", "before_relaxation": {"source": "a calculated one, made by putting other elements into a structure from the Materials Project or the Crystallography Open Database and relaxing it with the learned potential PET-OMat", "space_group": "P3m1", "cell": {"a": 7.586, "c": 7.042}, "sites": [["V", "3d", 0.1451, 0.8549, 0], ["Te", "1a", 0, 0, 0.2686], ["I", "1b", "1/3", "2/3", 0.7832], ["I", "3d", 0.5006, 0.4994, 0.2112], ["Cl", "3d", 0.8507, 0.1493, 0.8022]]}}, "notes_on_the_results": {"notes": ["The crystal's relaxation began in space group P3m1 with 11 atoms in the primitive cell, and didn't keep that symmetry.", "Through its 1 Te, 3 I and 2 Cl, each V shares edges with 4 V.", "The strongest bonds, judged by their lengths, form layers, and the shortest contact between those is Te–Cl at 3.76 Å.", "The formation energy is relative to V's fitted energy, trigonal Te, solid I₂ and Cl₂'s fitted energy.", "Occupations of the d shells' natural orbitals, out of 1 for each spin, with U = 1 eV on V: V1, majority 0.97, 0.94, 0.40, 0.31, 0.26 and minority 0.25, 0.24, 0.10, 0.05 × 2; V2, majority 0.99, 0.93, 0.56, 0.27, 0.26 and minority 0.23, 0.20, 0.06 × 2, 0.05.", "The electrons with a U may settle in several states, and this is the lowest that a search found in this cell. The orbitals with a U have less symmetry than the starting structure, and the atoms were free to follow.", "The band gap is indirect, from Γ to a point near k = (0.96, 0, 0.18). Both edges of the gap belong to the majority spin. The least direct gap within one spin lies at Γ. Here k is in the reciprocal axes of the conventional cell."]}, "run_times": {"relaxation_and_ground_state": ["r²SCAN+U+rVV10 single point, 11 runs (11 atoms): from 18 s (72 k-points, light settings) to 3.5 min (30 k-points, spin-polarised) on 4 vCPUs (Intel Xeon), summing to 12 min.", "r²SCAN+U+rVV10 single point, 23 runs (spin-polarised): from 8 s (11 atoms, 64 k-points, light settings) to 2.0 min (11 atoms, 144 k-points, light settings) on 16 vCPUs, summing to 17 min.", "r²SCAN+U+rVV10 search for the lowest filling of the orbitals, 3 runs (11 atoms, 9 k-points, spin-polarised, light settings): 45 s to 3.8 min each on 4 vCPUs (Intel Xeon), summing to 7.7 min.", "r²SCAN+U+rVV10 relaxation, 8 runs (spin-polarised): from 22 s (11 atoms, 144 k-points, 2 steps) to 3.7 min (22 atoms, 36 k-points, 10 steps) on 16 vCPUs, summing to 14 min.", "r²SCAN+U+rVV10 single point (11 atoms, 30 k-points, spin-polarised): 2.9 min on 4 vCPUs (Intel Xeon).", "r²SCAN+U+rVV10 single point with band energies, 3 runs (11 atoms, spin-polarised): from 16 s (48 k-points, bands at 18 k-points) to 57 s (144 k-points, bands at 122 k-points) on 16 vCPUs (Intel Xeon), summing to 1.7 min.", "r²SCAN+U+rVV10+SOC single point with band energies, 2 runs (11 atoms, 48 k-points): 22 s (with a search for the band edges over many further k-points) and 25 s (bands at 18 k-points) on 16 vCPUs (AMD EPYC).", "Together these used 11 vCPU-hours."]}}